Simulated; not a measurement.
{"series": "adsorption of a growth species, as the reaction changes (crystal: InN; face: (11-20); cover: none)", "what_changes": "the reaction", "about": "These values are gathered from the members' own records, and the series may have further members that aren't given here. A pair of members is compared in the methods that have both. The methods disagree on it if two put it in opposite orders, each by more than any stated margin, and it's otherwise too close to tell if one is within that margin. Signs are counted likewise. A percentage is null where the mean size is within the margin. Agreement between methods doesn't show that they're right.", "quantities": [{"quantity": "the adsorption energy, in eV", "methods_and_checks": ["Plane-wave PAW DFT on slabs in the DFT code, with no zero-point terms. A learned potential proposed the structures, r²SCAN+rVV10 converged them, and any other method is a single point on those. This sort of step hasn't been checked against measurements. Where 17 of our saddles' energies from the gas were set against experiments, mostly for small molecules on silicon and metals, r²SCAN+rVV10 was off by 0.38 eV on average (70% of their mean size), and too low in 16. On the same structures the error was 0.30 eV (55%) in rev-vdW-DF2, 0.28 eV (51%) in RPBE. RPBE has no dispersion term, so can put a state that dispersion binds, as it does a large adsorbed molecule, far too high. The methods' agreement is therefore also counted without it."], "members": [{"member": "AlCH₃(g) → AlCH₃*", "r²SCAN+rVV10": -3.57, "HSE06-D3(BJ)": -3.52, "rev-vdW-DF2": -3.15, "RPBE": -2.52}, {"member": "GaCH₃(g) → GaCH₃*", "r²SCAN+rVV10": -2.76, "HSE06-D3(BJ)": -2.72, "rev-vdW-DF2": -2.31, "RPBE": -1.62}, {"member": "GaCl(g) → GaCl*", "r²SCAN+rVV10": -2.44, "HSE06-D3(BJ)": -2.47, "rev-vdW-DF2": -1.94, "RPBE": -1.24, "ωB97M-V": -2.31}, {"member": "GaH(g) → GaH*", "r²SCAN+rVV10": -3.05, "HSE06-D3(BJ)": -2.95, "rev-vdW-DF2": -2.62, "RPBE": -2.04, "ωB97M-V": -2.72}, {"member": "InCH₃(g) → InCH₃*", "r²SCAN+rVV10": -2.5, "HSE06-D3(BJ)": -2.48, "rev-vdW-DF2": -2.07, "RPBE": -1.25, "ωB97M-V": -2.4}], "agreement": {"margin": 0.03, "all methods but RPBE": {"on_each_member's_sign": {"agree": 5, "disagree": 0}, "on_each_pair's_order": {"agree": 9, "disagree": 0, "too_close_to_tell": 1}}, "all methods": {"on_each_member's_sign": {"agree": 5, "disagree": 0}, "on_each_pair's_order": {"agree": 9, "disagree": 0, "too_close_to_tell": 1}}, "HSE06-D3(BJ) against r²SCAN+rVV10": {"on_each_member's_sign": {"agree": 5, "disagree": 0}, "on_each_pair's_order": {"agree": 9, "disagree": 0, "too_close_to_tell": 1}, "mean_difference": 0.036, "mean_absolute_difference_as_percent_of_the_mean_size": 1.7, "mean_absolute_difference_in_changes_between_members_as_percent_of_their_mean_size": 10.3}, "rev-vdW-DF2 against r²SCAN+rVV10": {"on_each_member's_sign": {"agree": 5, "disagree": 0}, "on_each_pair's_order": {"agree": 10, "disagree": 0}, "mean_difference": 0.446, "mean_absolute_difference_as_percent_of_the_mean_size": 15.6, "mean_absolute_difference_in_changes_between_members_as_percent_of_their_mean_size": 6.4}, "ωB97M-V against r²SCAN+rVV10": {"on_each_member's_sign": {"agree": 3, "disagree": 0}, "on_each_pair's_order": {"agree": 3, "disagree": 0}, "mean_difference": 0.187, "mean_absolute_difference_as_percent_of_the_mean_size": 7.0, "mean_absolute_difference_in_changes_between_members_as_percent_of_their_mean_size": 37.7}, "RPBE against r²SCAN+rVV10": {"on_each_member's_sign": {"agree": 5, "disagree": 0}, "on_each_pair's_order": {"agree": 9, "disagree": 0, "too_close_to_tell": 1}, "mean_difference": 1.13, "mean_absolute_difference_as_percent_of_the_mean_size": 39.5, "mean_absolute_difference_in_changes_between_members_as_percent_of_their_mean_size": 22.4}}}]}